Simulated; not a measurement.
{"material": "amorphous Pd₈₁Si₁₄Cu₅", "nominal_atomic_percent": {"Cu": 5.0, "Pd": 81.0, "Si": 14.0}, "how_its_cells_were_made": "The learned potential PET-MAD-S 1.6 cooled 6 melts of about 100 atoms (starting temperature 1800 to 1900 K) at 20 to 21 K/ps, with its pressure corrected to DFT's, to 45% of their starting temperature, and then to 300 K in a few ps. VASP, in r²SCAN at one k-point, without spin, then relaxed each glass's atoms and volume at 0 K. So fast a quench leaves more disorder than a real glass has, and the composition may really crystallise or unmix.", "cell": "Number 6 of 6. One cell's values scatter about the glass's.", "atoms_in_the_cell": {"Cu": 6, "Pd": 82, "Si": 14}, "structure": {"method": "A learned potential's quench, relaxed in r²SCAN by VASP.", "cubic_cell_side_angstrom": 11.454, "positions_angstrom": {"Cu": [[5.67, 6.81, 1.36], [0.4, 5.87, 4.69], [8.46, 0.41, 0.64], [2.08, 9.42, 8.89], [1.03, 6.92, 9.61], [5.53, 5.96, 10.25]], "Pd": [[1.58, 4.76, 2.54], [5.52, 7.57, 8.38], [10.51, 4.02, 3.46], [2.66, 5.15, 5.53], [11.22, 11.23, 0.88], [2.5, 0.02, 1.84], [10.19, 6.97, 11.14], [4.56, 9.87, 9.26], [2.07, 7.89, 5.23], [4.59, 9.88, 0.49], [4.05, 6.03, 3.34], [5.24, 1.21, 0.57], [5.7, 3.66, 11.09], [2.99, 0.62, 8.07], [3.73, 5.32, 0.65], [10.9, 8.29, 4.71], [5.74, 2.59, 8.03], [3.67, 9.58, 6.72], [0.59, 11.36, 9.77], [6.51, 8.22, 10.88], [8.43, 7.02, 9.14], [9.53, 2.72, 8.42], [2.81, 7.2, 7.82], [7.06, 6.22, 6.58], [9.34, 0.01, 9.53], [1.78, 4.71, 8.05], [6.69, 10.91, 10.55], [11.16, 0.72, 7.37], [10.17, 1.97, 5.24], [4.03, 1.42, 3.74], [1.65, 9.4, 11.39], [9.75, 10.64, 5.22], [1.85, 0.34, 5.67], [7.48, 1.94, 10.05], [8.95, 9.43, 11.26], [7.72, 5.61, 0.05], [3.16, 2.74, 1.33], [1.39, 4.29, 11.05], [5.5, 3.77, 2.41], [0.32, 0.19, 3.6], [6.43, 8.9, 6.33], [8.09, 8.56, 4.27], [8.32, 0.75, 7.03], [6.25, 10.78, 4.56], [0.7, 2.54, 9.08], [5.44, 4.41, 5.22], [10.31, 2.02, 11.08], [8.16, 3.71, 6.4], [4.6, 5.04, 7.87], [7.69, 9.53, 8.58], [3.55, 7.63, 10.51], [0.52, 2.27, 1.85], [7.35, 4.59, 8.87], [3.42, 10.1, 4.05], [0.03, 6.83, 7.14], [10.63, 5.06, 9.24], [1.4, 2.76, 4.44], [3.38, 8.1, 1.84], [5.5, 8.41, 3.48], [6.87, 6.08, 3.63], [6.24, 1.89, 5.46], [5.84, 11.37, 7.48], [0.59, 9.61, 6.83], [3.62, 2.68, 6.29], [0.99, 9.24, 2.7], [9.1, 8.14, 6.72], [4.63, 7.07, 5.78], [7.01, 10.03, 1.8], [9.54, 1.37, 2.66], [10.84, 8.9, 9.27], [7.87, 3.5, 3.8], [1.28, 6.81, 0.71], [10.42, 4.52, 0.78], [6.79, 1.22, 2.7], [9.28, 5.99, 4.93], [11.08, 4.16, 6.42], [7.99, 3.08, 1.11], [10.7, 6.8, 2.49], [3.06, 0.23, 10.7], [8.19, 7.6, 1.74], [3.45, 2.9, 9.75], [9.66, 9.87, 2.56]], "Si": [[3.51, 3.75, 3.74], [8.2, 0.86, 4.59], [9.77, 10.2, 7.59], [9.28, 5.67, 7.35], [1.34, 2.46, 6.82], [8.7, 5.26, 2.34], [4.22, 0.27, 5.85], [4.93, 11.01, 2.46], [1.75, 7.02, 3.11], [8.93, 3.86, 10.45], [5.08, 0.96, 9.58], [1.42, 1.79, 11.23], [3.21, 5.41, 9.78], [10.99, 8.8, 0.85]]}}, "density": {"method": "The volume that VASP's r²SCAN gave after the learned potential's quench.", "known_error": "Against 31 measured amorphous metals it was 3% high on average, and its root-mean-square error in a change was 9%.", "g_per_cm3": 10.5}, "resistivity": {"method": "Calculated by the Kubo–Greenwood formula, in r²SCAN without spin, by our plane-wave PAW DFT code, at 500 eV on a shifted 3×3×3 mesh. The formula's delta function is broadened to a half-width of 0.1 eV at 1/e of its height. The conductivity is averaged over the axes. The structure is VASP's relaxed one, with no thermal motion, so the temperature enters only by the Fermi function. Spin–orbit coupling, localisation beyond the cell, and a real sample's impurities, voids and surfaces are left out.", "known_error": "It narrowly missed our bar on 93 measured amorphous metals with under 40% of Mn, Fe and Co. It was about 10% low on average, and the root-mean-square error of the logarithm was 26% (32% among films), against 53% for one constant. By a split made afterwards, the 71 that are based on transition metals give 21% against 28%, with 83% of clearly different pairs in the right order, where our bar is 85%. All ten that measure over 300 µΩ cm came out at 0.4 to 0.7 of that. Only one of the 93 held nitrogen, and none was a boride or phosphide of an early transition metal.", "cautions": ["Some of these results are doubtful; see the notes after them."], "at_300_k_microohm_cm": 82.7, "at_other_broadenings_microohm_cm": {"0.05 eV": 74.8, "0.2 eV": 100.0, "0.4 eV": 134.0}, "notes_on_the_results": {"cautions": ["In this cell, the program found no broadening at which the conductivity is level at 300 K.", "Halving or doubling the broadening changes it by over a fifth, so it isn't converged.", "Among the 16 checked alloys that were calculated at under 100 µΩ cm, one constant did nearly as well as this method (27% against 24%), and so good a conductor can need a larger cell."]}}, "density_of_states": {"method": "Our sums over the same levels, in r²SCAN without spin, by our plane-wave PAW DFT code, each broadened by exp(−x²/s²) with s = 0.15 eV, and counting both spins.", "known_error": "It wasn't checked against measurements. A measured Sommerfeld coefficient is larger than the bare one, by the electrons' coupling to vibrations and spins.", "at_the_fermi_level_per_ev_and_atom": 0.48}, "run_times": ["r²SCAN ground state and Kubo–Greenwood sums in our DFT code (102 atoms): 263 s on 16 vCPUs (AMD EPYC)."]}